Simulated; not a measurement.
{"material": "amorphous SiO₂/largely crystalline HfO₂ with an oxide layer of 75% Ca and 25% Sn", "family": "dipole layers between amorphous silica and largely crystalline hafnia", "design": {"dopant": "Sn", "codopant": "Ca", "share": 75}, "added_cations_1e14_per_cm2": {"Ca": 5.44, "Sn": 1.81}, "method": "Learned potentials made this structure. NEP89 quenched the two films, and PET-MAD relaxed them, and then, with every mass set to 25 u, melted the middle of the stack at 5000 K, held it at 3200 K for 4.5 ps, cooled it to 1400 K in 9 ps and then to 100 K, and relaxed it. r²SCAN at 500 eV (PAW, Γ point, dipole correction) then relaxed it for up to 12 steps, towards 0.12 eV/Å. Atoms tagged 0 stayed where the potentials put them, and those tagged 2 moved as one body. The undoped stacks' and crystalline oxides' values were calculated beforehand in the DFT code, with the same PAW files. A threshold shift is the vacuum step of a blank, which is the same stack with a layer of HfO₂, less this stack's.", "check_against_measurements": "This method missed its check: for six elements, differences between mean shifts were 0.32 V off, where 0.25 was allowed and predicting no change gives 0.44. That supports a large change's direction, and not its size. The other quantities are unchecked. No measured shift was compared for Ca. No measured shift was compared for Sn.", "limits": "There is no silicon channel, gate metal or fixed charge, and the layer was put at the interface by hand. The potentials have no explicit long-range electrostatics. PET-MAD's energies favour large dipoles more than r²SCAN's do, so it probably exaggerates differences between layers. The slab's free faces can set its gap. The melt's height is fixed by an assumed volume for each oxide, which the added thickness mostly repeats.", "note": "This is one small glass. Its step scatters from glass to glass by 0.6 to 1.2 V, depending on the layer, so only the mean of many is a prediction. A state's shares are as the DFT code divides it among the atoms, and another division would give other shares.", "zero_of_the_shifts": "The blank only adds HfO₂ to HfO₂, which should shift nothing, yet its vacuum step lies 0.26 ± 0.05 V from that of the stack with no layer, for an unknown cause. So the zero of these shifts is unsure by about that much, and those from the blank were mostly more negative than the measured ones.", "threshold_shift_of_all_cells_V": {"mean": -0.666, "standard_error": 0.08, "cells": 123, "mean_from_the_stack_with_no_layer": -0.394}, "r2SCAN": {"vacuum_step_hafnia_less_silica_eV": -1.19, "slab_gap_eV": 3.416, "highest_filled_state_shares": {"O": 0.94, "Si": 0.04, "Hf": 0.0, "Ca": 0.01, "Sn": 0.0}, "lowest_empty_state_shares": {"O": 0.56, "Si": 0.02, "Hf": 0.1, "Ca": 0.05, "Sn": 0.26}, "threshold_shift_V": -0.49, "largest_force_left_eV_per_angstrom": 0.102, "dopants": {"Ca": {"effective_coordination_number": 5.0, "oxygen_bond_angstrom": 2.358, "share_of_its_oxygens_on_Si": 0.61, "share_of_its_oxygens_on_Hf": 0.46}, "Sn": {"effective_coordination_number": 5.0, "oxygen_bond_angstrom": 2.037, "share_of_its_oxygens_on_Si": 0.27, "share_of_its_oxygens_on_Hf": 0.73}}, "Si_O_Si_bridges": 42, "oxygens_on_one_Si": 12, "O_O_bonds": 0}, "structure_from_the_learned_potentials": {"cell_angstrom": [10.5, 10.5, 29.0], "elements": "O O Si O O Si O Si Si O O O Si O O O O O O O O O O Si O O O O O Si Si O Si Si O O O O Si O O O O Si Si O Si Si Si O O Si Si O Si O O O Si O O O Si O Si O O Si O O O Si O O Hf O O O Hf O Hf O O O O O O Hf O O Hf O O O O O Hf O Hf O Hf O Hf O Hf Hf O Hf Hf Hf O Hf O O Hf O O Hf O Hf O Hf O O O O O O O O Hf Hf O Hf O O O O Hf O Hf O O O Ca Sn O Ca Sn O Ca O O O Ca O O O O Ca O Ca", "tags": "101110010000011110111100011001100101111000100010100000101101001000011010121221211211122112111121122211222212222121212122112212211112111222211212111111111111111111", "positions_angstrom": [[5.258, 8.278, 11.034], [4.267, 9.809, 8.966], [1.532, 9.24, 12.994], [4.135, 2.98, 13.553], [0.031, 8.864, 12.406], [1.011, 0.326, 6.919], [6.202, 9.382, 7.046], [8.911, 8.932, 12.826], [4.406, 6.244, 7.388], [1.91, 1.123, 5.817], [3.037, 5.492, 7.778], [6.726, 3.792, 5.358], [10.164, 8.204, 6.806], [1.208, 6.602, 10.034], [8.584, 8.219, 14.228], [8.48, 0.022, 12.847], [9.104, 4.034, 11.086], [7.624, 4.59, 7.776], [2.56, 8.926, 10.374], [3.453, 7.908, 16.198], [2.115, 0.216, 12.874], [2.736, 1.16, 10.308], [8.337, 10.475, 8.036], [10.288, 6.881, 9.348], [7.386, 8.302, 9.085], [2.15, 4.16, 9.616], [7.864, 8.31, 11.712], [5.408, 3.419, 7.64], [9.9, 5.67, 8.342], [3.632, 7.996, 11.168], [7.058, 0.558, 12.211], [10.489, 1.35, 7.624], [3.357, 1.663, 6.344], [2.228, 5.501, 10.563], [8.288, 2.269, 6.704], [1.931, 4.898, 12.051], [3.579, 6.389, 10.78], [1.488, 5.85, 14.738], [6.782, 8.769, 10.587], [9.252, 4.658, 5.854], [2.946, 2.609, 7.625], [0.332, 9.541, 6.193], [2.924, 8.232, 12.669], [2.288, 4.052, 7.953], [7.985, 3.82, 6.386], [8.599, 2.178, 9.34], [7.997, 3.005, 10.551], [4.647, 9.438, 7.425], [2.807, 10.32, 9.514], [0.233, 6.815, 6.171], [1.908, 10.267, 8.143], [6.268, 4.406, 8.629], [8.918, 1.454, 7.943], [4.84, 5.424, 6.022], [1.048, 4.937, 13.438], [10.433, 8.205, 8.42], [8.196, 7.77, 19.848], [6.614, 3.84, 10.11], [7.622, 9.087, 7.7], [9.273, 6.582, 10.611], [4.16, 0.255, 6.572], [5.475, 5.844, 8.596], [8.947, 5.514, 11.81], [4.175, 7.852, 7.178], [10.364, 5.351, 6.809], [8.543, 8.26, 6.647], [1.026, 4.237, 6.952], [4.654, 2.81, 15.082], [5.854, 0.35, 13.206], [4.233, 2.712, 5.428], [7.381, 2.169, 11.817], [5.255, 3.833, 6.043], [8.64, 2.175, 18.48], [6.757, 0.737, 23.582], [7.027, 2.68, 19.591], [6.76, 4.237, 23.592], [1.505, 0.735, 23.582], [6.231, 8.679, 17.635], [2.801, 9.478, 23.213], [0.728, 2.554, 17.834], [7.084, 6.065, 19.484], [9.527, 2.485, 21.823], [6.058, 0.747, 19.621], [8.832, 3.975, 16.37], [9.178, 0.978, 16.151], [9.198, 7.737, 23.634], [6.805, 5.984, 21.63], [4.46, 4.314, 18.175], [4.084, 3.983, 16.068], [6.802, 9.487, 21.625], [1.86, 5.901, 19.461], [0.394, 0.802, 19.917], [5.761, 5.965, 17.966], [8.202, 4.343, 19.746], [6.806, 2.493, 21.628], [0.702, 5.529, 17.81], [9.661, 4.26, 18.294], [1.553, 5.981, 21.63], [2.804, 2.481, 23.216], [6.757, 7.738, 23.583], [6.93, 9.286, 19.396], [6.531, 0.682, 16.695], [8.053, 9.484, 23.208], [4.273, 9.48, 21.823], [0.139, 0.735, 22.108], [8.054, 2.483, 23.212], [3.802, 9.737, 18.143], [8.054, 5.984, 23.215], [2.802, 5.979, 23.218], [0.139, 7.734, 22.109], [3.947, 7.731, 23.64], [4.78, 0.911, 17.722], [3.952, 4.229, 23.642], [8.641, 6.13, 18.046], [5.388, 7.731, 22.112], [0.451, 7.596, 19.923], [4.276, 5.981, 21.829], [10.116, 0.756, 17.946], [1.505, 7.731, 23.585], [0.142, 4.234, 22.113], [5.664, 4.237, 19.976], [2.124, 9.603, 19.546], [9.198, 0.731, 23.633], [9.525, 9.485, 21.817], [2.959, 7.725, 19.512], [3.946, 0.726, 23.636], [1.556, 2.491, 21.629], [10.188, 7.593, 16.398], [0.425, 4.194, 19.993], [2.997, 0.801, 20.017], [4.408, 7.654, 17.998], [5.393, 4.233, 22.116], [3.518, 2.43, 18.128], [1.96, 2.46, 19.573], [3.007, 4.242, 19.75], [4.278, 2.484, 21.829], [1.552, 9.482, 21.626], [9.201, 4.232, 23.636], [5.387, 0.731, 22.11], [5.628, 7.743, 19.967], [9.728, 7.857, 18.404], [1.509, 4.234, 23.59], [6.322, 3.017, 14.934], [9.526, 5.984, 21.826], [1.774, 3.859, 16.135], [1.576, 7.566, 15.821], [3.22, 5.876, 17.862], [8.838, 6.09, 15.059], [7.648, 2.342, 16.366], [6.112, 2.942, 17.794], [3.973, 10.194, 14.163], [1.46, 9.072, 14.606], [10.107, 5.61, 13.004], [8.707, 9.676, 18.277], [6.064, 3.899, 12.788], [4.181, 1.363, 15.727], [7.609, 5.508, 12.684], [0.843, 9.554, 17.953], [1.066, 3.449, 13.982], [2.323, 2.272, 12.162], [6.816, 10.398, 10.722], [7.874, 9.568, 15.965]]}, "structure_after_r2SCAN": {"cell_angstrom": [10.5, 10.5, 29.0], "elements": "O O Si O O Si O Si Si O O O Si O O O O O O O O O O Si O O O O O Si Si O Si Si O O O O Si O O O O Si Si O Si Si Si O O Si Si O Si O O O Si O O O Si O Si O O Si O O O Si O O Hf O O O Hf O Hf O O O O O O Hf O O Hf O O O O O Hf O Hf O Hf O Hf O Hf Hf O Hf Hf Hf O Hf O O Hf O O Hf O Hf O Hf O O O O O O O O Hf Hf O Hf O O O O Hf O Hf O O O Ca Sn O Ca Sn O Ca O O O Ca O O O O Ca O Ca", "tags": "101110010000011110111100011001100101111000100010100000101101001000011010121221211211122112111121122211222212222121212122112212211112111222211212111111111111111111", "positions_angstrom": [[5.294, 8.204, 10.999], [4.267, 9.809, 8.966], [1.63, 9.16, 12.918], [4.119, 3.04, 13.216], [0.135, 8.836, 12.272], [1.011, 0.326, 6.919], [6.202, 9.382, 7.046], [9.043, 8.979, 12.718], [4.406, 6.244, 7.388], [1.91, 1.123, 5.817], [3.037, 5.492, 7.778], [6.726, 3.792, 5.358], [10.164, 8.204, 6.806], [1.219, 6.599, 9.999], [8.697, 8.357, 14.155], [8.665, 0.084, 12.654], [9.079, 4.029, 11.1], [7.624, 4.59, 7.776], [2.588, 8.884, 10.338], [3.828, 8.141, 15.643], [2.254, 0.123, 12.813], [2.72, 1.148, 10.262], [8.337, 10.475, 8.036], [10.288, 6.881, 9.348], [7.386, 8.302, 9.085], [2.13, 4.131, 9.584], [7.928, 8.347, 11.674], [5.408, 3.419, 7.64], [9.9, 5.67, 8.342], [3.668, 7.932, 11.105], [7.142, 0.544, 12.237], [10.489, 1.35, 7.624], [3.357, 1.663, 6.344], [2.235, 5.485, 10.496], [8.288, 2.269, 6.704], [1.93, 4.858, 11.946], [3.612, 6.334, 10.676], [1.688, 5.754, 14.516], [6.797, 8.764, 10.591], [9.252, 4.658, 5.854], [2.946, 2.609, 7.625], [0.332, 9.541, 6.193], [2.968, 8.106, 12.592], [2.288, 4.052, 7.953], [7.985, 3.82, 6.386], [8.599, 2.178, 9.34], [7.987, 2.985, 10.566], [4.647, 9.438, 7.425], [2.804, 10.294, 9.506], [0.233, 6.815, 6.171], [1.908, 10.267, 8.143], [6.268, 4.406, 8.629], [8.918, 1.454, 7.943], [4.84, 5.424, 6.022], [1.045, 4.889, 13.303], [10.433, 8.205, 8.42], [8.172, 8.051, 19.41], [6.613, 3.846, 10.108], [7.622, 9.087, 7.7], [9.271, 6.586, 10.586], [4.16, 0.255, 6.572], [5.475, 5.844, 8.596], [8.946, 5.532, 11.789], [4.175, 7.852, 7.178], [10.364, 5.351, 6.809], [8.543, 8.26, 6.647], [1.026, 4.237, 6.952], [4.638, 2.925, 14.739], [6.162, 0.17, 13.442], [4.233, 2.712, 5.428], [7.326, 2.159, 11.811], [5.255, 3.833, 6.043], [8.564, 2.357, 18.147], [6.792, 1.008, 23.153], [6.961, 2.964, 19.201], [6.796, 4.508, 23.163], [1.541, 1.006, 23.153], [6.317, 8.822, 17.192], [2.837, 9.748, 22.784], [0.595, 2.734, 17.453], [7.105, 6.352, 19.058], [9.563, 2.756, 21.394], [5.951, 1.031, 19.35], [8.681, 4.136, 16.065], [9.034, 1.168, 15.754], [9.234, 8.008, 23.205], [6.841, 6.254, 21.201], [4.424, 4.631, 17.703], [4.16, 4.214, 15.625], [6.837, 9.758, 21.196], [1.799, 6.152, 18.999], [0.46, 1.068, 19.513], [5.724, 6.211, 17.564], [8.167, 4.605, 19.324], [6.842, 2.764, 21.199], [0.779, 5.411, 17.375], [9.622, 4.421, 17.884], [1.589, 6.252, 21.201], [2.839, 2.752, 22.787], [6.793, 8.009, 23.154], [6.918, 9.594, 18.936], [6.412, 0.883, 16.654], [8.089, 9.754, 22.78], [4.309, 9.75, 21.394], [0.175, 1.006, 21.68], [8.09, 2.754, 22.784], [3.794, 9.938, 17.674], [8.09, 6.255, 22.786], [2.838, 6.25, 22.789], [0.174, 8.005, 21.68], [3.983, 8.002, 23.211], [4.579, 1.251, 17.547], [3.987, 4.5, 23.213], [8.682, 6.384, 17.602], [5.424, 8.002, 21.683], [0.428, 7.817, 19.482], [4.312, 6.252, 21.4], [10.039, 0.966, 17.514], [1.541, 8.002, 23.156], [0.178, 4.505, 21.684], [5.631, 4.525, 19.557], [2.134, 9.867, 19.106], [9.234, 1.002, 23.204], [9.561, 9.756, 21.388], [2.933, 7.965, 19.033], [3.982, 0.997, 23.207], [1.592, 2.762, 21.2], [10.587, 7.573, 16.256], [0.413, 4.425, 19.608], [3.094, 1.121, 19.358], [4.484, 7.941, 17.568], [5.428, 4.504, 21.687], [3.284, 2.843, 17.6], [1.873, 2.767, 19.136], [3.012, 4.596, 19.282], [4.314, 2.754, 21.4], [1.588, 9.753, 21.197], [9.237, 4.503, 23.207], [5.423, 1.002, 21.681], [5.626, 8.039, 19.528], [9.732, 8.177, 17.974], [1.545, 4.505, 23.162], [6.291, 3.046, 14.568], [9.562, 6.255, 21.397], [1.85, 3.777, 15.852], [1.964, 7.386, 15.622], [3.096, 6.248, 17.227], [8.918, 6.277, 15.029], [7.529, 2.495, 16.062], [5.963, 3.197, 17.436], [3.991, 10.072, 14.253], [1.536, 8.952, 14.51], [10.126, 5.635, 12.949], [8.677, 9.961, 17.899], [5.964, 4.136, 12.512], [4.103, 1.554, 15.471], [7.599, 5.618, 12.622], [0.802, 9.836, 17.593], [0.982, 3.386, 13.8], [2.26, 2.208, 12.1], [6.731, 10.388, 10.783], [7.518, 9.885, 15.4]]}, "run_times": ["melt and quench of 2 cells with the learned potential PET-MAD, 64 runs (162 atoms): 1,901 to 6,134 s each on 4 vCPUs (AMD EPYC, Intel Xeon).", "r²SCAN relaxation, 128 runs (162 atoms): 123 to 1,045 s each on 16 vCPUs (AMD EPYC, Intel Xeon).", "HSE06 single point, 4 runs (162 atoms): 644 to 1,051 s each on 16 vCPUs (Intel Xeon)."]}